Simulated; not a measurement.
{"formula": "Sc2W3Si4", "space_group": "Pnma", "property": "orbital make-up of the electronic states", "method": {"name": "r²SCAN, with Löwdin's projections of the states", "program": "our DFT code", "known_error": "In our tests on 61 crystals, our DFT code and VASP agreed within 0.05 eV on a centre and 1 point on a share nine times in ten, but another choice of orbitals often changes a share by 10 to 60% of itself, and typically moves a centre by 0.1 eV, or by 0.3 for an early metal's d and 0.7 for a metal's p."}, "notes": ["Our DFT code projects the states on free atoms' orbitals, made orthogonal by Löwdin's method, and our own script averages over energy, so counts and shares are approximate.", "A shell's centre is the mean energy of the middle 80% of its filled states, over all its element's atoms, and its marks are the means around their 10% and 90% points. Its count includes its share of the bonds, so a formally empty shell has one too.", "Energies are from the Fermi level, and states are counted down to −17 eV. A shell may have gaps between its marks, so its centre is a mean and needn't be a level. Weight in a distant band can pull a mark far out, and the centre too.", "Densities of states are of both spins, and are converged to about 5%, except beside narrow peaks and in dips. Those at the Fermi level are averaged over about 0.1 eV, so beside a steep edge they take in its tail.", "The rest of the states lies in shells that aren't named, such as most elements' outer s, or in no orbital, as between the atoms. Most metals' empty p shells aren't projected on, so their neighbours' counts and shares take in part of that weight.", "The d shell of Sc is wide enough to take in part of the neighbours' states, so its weight in the filled states and at the Fermi level can be too high.", "These states are calculated without spin–orbit coupling, which would split W 5d."], "structure": {"cell": {"a": 6.534, "b": 12.61, "c": 6.766}, "sites": [["Sc", "8d", 0.004, 0.0921, 0.1696], ["W", "4c", 0.1636, 0.25, 0.4965], ["W", "8d", 0.17, 0.6239, 0.3346], ["Si", "4c", 0.033, 0.25, 0.8793], ["Si", "4c", 0.2982, 0.25, 0.1411], ["Si", "8d", 0.1657, 0.0443, 0.5376]], "relaxed_in": "r²SCAN", "starting_structure": "a calculated one from the Materials Project"}, "values": {"filled_shells": {"Sc 3d": {"electrons_per_atom": 2.0, "centre_eV": -2.64, "lower_mark_eV": -6.8, "upper_mark_eV": -0.7}, "W 5d": {"electrons_per_atom": 5.3, "centre_eV": -3.02, "lower_mark_eV": -6.6, "upper_mark_eV": -0.8}, "Si 3p": {"electrons_per_atom": 2.9, "centre_eV": -4.13, "lower_mark_eV": -7.5, "upper_mark_eV": -2.0}}, "states_at_the_fermi_level_per_eV_per_atom": 0.3, "mean_states_per_eV_per_atom_in_ranges_from_the_fermi_level": {"−1.5 to 0 eV": 0.39, "−0.3 to 0 eV": 0.4, "0 to 0.3 eV": 0.26, "0 to 1.5 eV": 0.5}, "shares_at_the_fermi_level_percent": {"W 5d": 59, "Sc 3d": 23, "Si 3p": 10, "the rest": 8}, "states_at_the_fermi_level_per_eV_per_atom_of_its_element": {"Sc 3d": 0.31, "W 5d": 0.53, "Si 3p": 0.066}}, "ground_state": {"method": "r²SCAN", "program": "our DFT code", "energy_above_hull_meV_per_atom": 0, "magnetic_order": "none"}, "notes_on_the_results": {"notes": ["Within 1.5 eV of the Fermi level the density of states, per eV and atom and averaged over about 0.1 eV, is highest (0.75) at the upper end of that range. Within 1.5 eV of the Fermi level it is lowest (0.23) at −0.75 eV."]}, "run_times": {"this_property": ["Our DFT code, r²SCAN single point with density of states (36 atoms, 108 k-points, 600-point k-mesh for the density of states): 2.2 min on 16 vCPUs (AMD EPYC)."]}}